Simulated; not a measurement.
{"formula": "Ba2CoTiO6", "space_group": "C2/m", "property": "orbital make-up of the electronic states", "method": {"name": "r²SCAN+U (U = 2.3 eV on Co and 1.4 eV on Ti), with Löwdin's projections of the states", "program": "our DFT code", "known_error": "In our tests on eleven compounds of Cr to Ni, VASP's U, which acts on other orbitals than our DFT code's, gave the d states 1 to 9 points more of the valence edge, in one made the lowest empty state another band's, and moved the d states' centre up by up to 0.4 eV and the anion's p down by up to 0.6 in the five where those were compared, while another choice of orbitals often changes a share by 10 to 60% of itself."}, "notes": ["Our DFT code projects the states on free atoms' orbitals, made orthogonal by Löwdin's method, and our own script averages over energy, so counts and shares are approximate.", "A shell's centre is the mean energy of the middle 80% of its filled states, over all its element's atoms, and its marks are the means around their 10% and 90% points. Its count includes its share of the bonds, so a formally empty shell has one too.", "What a shell has below the lowest energy that is counted, as in the 2s bands of N, O and F, is left out, so its count can be short.", "Energies are from the valence-band top, and states are counted down to −12 eV, or −17 for Ba 5p. A shell may have gaps between its marks, so its centre is a mean and needn't be a level. Weight in a distant band can pull a mark far out, and the centre too.", "The U lowers the filled states of the shell that it acts on and raises the empty ones, so these figures depend on its size.", "The shares of the highest filled and the lowest empty state are means over any states that are degenerate with them. Those within 0.3 eV can differ, since a flatter band nearby can outweigh that state.", "The rest of the states lies in shells that aren't named, such as most elements' outer s, or in no orbital, as between the atoms. Most metals' empty p shells aren't projected on, so their neighbours' counts and shares take in part of that weight.", "The empty d shell of Ba is projected on for the shares, and not for the counts.", "The d shell of Ba is wide enough to take in part of the neighbours' states, so its weight in the filled states can be too high.", "These states are calculated without spin–orbit coupling, which would split Ba 5p.", "The remaining notes are on the crystal's structure and ground state.", "In our tests on oxides, the gap in r²SCAN with a U missed measured ones by 0.5 eV on average, and was about as often too wide as too narrow.", "r²SCAN+U can choose the wrong magnetic order, or give one to a crystal that really has none.", "With a U, an order of the d orbitals can distort a crystal far more than it really does."], "caution": "The crystal's structure or ground state is in some doubt; see the notes after the results.", "structure": {"cell": {"a": 9.868, "b": 5.779, "c": 9.997, "beta": 110.73}, "sites": [["Ba", "4i", 0.1274, 0, 0.388], ["Ba", "4i", 0.2883, 0, 0.8565], ["Co", "2a", 0, 0, 0], ["Co", "2d", 0, 0.5, 0.5], ["Ti", "4i", 0.4051, 0, 0.2187], ["O", "4i", 0.1973, 0, 0.1265], ["O", "4i", 0.3956, 0, 0.6243], ["O", "8j", 0.0517, 0.2566, 0.8782], ["O", "8j", 0.1168, 0.2795, 0.6207]], "relaxed_in": "r²SCAN+U (U = 2.3 eV on Co and 1.4 eV on Ti)", "starting_structure": "a calculated one from the Alexandria database"}, "values": {"filled_shells": {"Ba 5p": {"electrons_per_atom": 5.9, "centre_eV": -10.49, "lower_mark_eV": -10.8, "upper_mark_eV": -9.3}, "Co 3d": {"electrons_per_atom": 6.8, "centre_eV": -4.72, "lower_mark_eV": -6.4, "upper_mark_eV": -1.3}, "Ti 3d": {"electrons_per_atom": 2.0, "centre_eV": -2.81, "lower_mark_eV": -4.6, "upper_mark_eV": -1.4}, "O 2p": {"electrons_per_atom": 5.1, "centre_eV": -2.03, "lower_mark_eV": -4.3, "upper_mark_eV": -0.5}}, "shares_within_0.3_eV_of_the_valence_band_top_percent": {"O 2p": 90, "Co 3d": 5, "Ba 5d": 2, "Ti 3d": 1, "the rest": 2}, "shares_within_0.3_eV_of_the_conduction_band_bottom_percent": {"Co 3d": 64, "O 2p": 31, "Ba 5d": 2, "Ti 3d": 1, "the rest": 2}, "shares_of_the_highest_filled_state_percent": {"O 2p": 98, "Ba 5d": 1, "the rest": 1}, "shares_of_the_lowest_empty_state_percent": {"Co 3d": 62, "O 2p": 32, "Ba 5d": 3, "Ti 3d": 1, "the rest": 2}}, "ground_state": {"method": "r²SCAN+U", "program": "our DFT code", "energy_above_hull_meV_per_atom": 38, "magnetic_order": "antiferromagnetic", "kind_of_order_is_decided_in_this_method": false}, "notes_on_the_results": {"notes": ["The highest energy at which Ba 5p holds most of the states is −10.10 eV, and the next band begins 3.35 eV above that.", "The remaining notes are on the crystal's structure and ground state.", "The crystal's relaxation began in space group R-3m with 20 atoms in the primitive cell, and didn't keep that symmetry.", "The electrons with a U may settle in several states, and this is the lowest that a search found in this cell."]}, "run_times": {"this_property": ["Our DFT code, r²SCAN+U single point with density of states, 2 runs (40 atoms, 60 k-points, 360-point k-mesh for the density of states, spin-polarised): 7.8 to 8.4 min each on 16 vCPUs (AMD EPYC).", "Of these, the runs added for the analysis of the shells (methods run: r²SCAN+U) used 2.2 vCPU-hours.", "Of these, the runs added for the analysis of the band edges (methods run: r²SCAN+U) used 2.1 vCPU-hours.", "A calculation may also rest on runs that weren't added for it."]}}